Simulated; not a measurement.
{"formula": "ScSnMoO6", "space_group": "P4_2nm", "property": "effective masses", "method": {"name": "r²SCAN+U without spin–orbit coupling or phonons, as the bare bands' conductivity masses, averaged over each edge's carriers at 300 K", "program": "The DFT code and BoltzTraP2 26.3.1"}, "notes": ["A carrier's mass is the harmonic mean over directions.", "The distance to the next band is the least at one k-point, among the states within 0.1 eV of the edge.", "Spin–orbit coupling on its heavy atoms can change the masses markedly.", "The moments are held in their order, which a real crystal may have lost at 300 K. Another order, even of nearly the same energy, can halve or double a heavy mass.", "These masses can depend strongly on the U, and with the same U two codes differed by a quarter in one of our tests. Real carriers in such a crystal may hop as small polarons, which are left out.", "The remaining notes are on the crystal's structure and ground state.", "The gap in r²SCAN+U may be too narrow, but a U on Mo or W can also open a gap in a crystal that is really a metal.", "r²SCAN+U can choose the wrong magnetic order, or give one to a crystal that really has none.", "A U can give moments to a compound with one d electron that really has none, as it does the metal SrVO₃, and VO₂, whose ions really pair."], "caution": "Some of these results are doubtful; see the notes after them.", "structure": {"cell": {"a": 4.71, "c": 9.556}, "sites": [["Sc", "2a", 0, 0, 0], ["Sn", "2a", 0, 0, 0.3368], ["Mo", "2a", 0, 0, 0.6691], ["O", "4c", 0.1894, 0.1894, 0.5093], ["O", "4c", 0.1943, 0.1943, 0.8312], ["O", "4c", 0.2106, 0.2106, 0.1744]], "relaxed_in": "r²SCAN+U (U = 2.7 eV on Mo)", "starting_structure": "a calculated one from the Alexandria database"}, "values": {"electron_mass_mₑ": 7.0, "electron_masses_by_direction_mₑ": {"in the ab plane": 5.1, "along c": 25}, "electron_density_of_states_mass_mₑ": 8.1, "effective_density_of_conduction_states_at_300_K_per_cm3": 5.8e+20, "conduction_bottom_at": "M", "distance_to_the_next_conduction_band_of_its_spin_eV": 0.09, "hole_mass_mₑ": 8.4, "hole_masses_by_direction_mₑ": {"in the ab plane": 7.8, "along c": 9.7}, "hole_density_of_states_mass_mₑ": 11, "effective_density_of_valence_states_at_300_K_per_cm3": 9.4e+20, "valence_top_at": "R", "distance_to_the_next_valence_band_of_its_spin_eV": 0.66}, "ground_state": {"method": "r²SCAN+U", "program": "dft", "energy_above_hull_meV_per_atom": 28, "magnetic_order": "antiferromagnetic"}, "notes_on_the_results": {"on_the_method": {"known_error": "We have no test on magnets or on bands as narrow as its electrons' and holes', whose masses depend strongly on the functional and the U, and whose real carriers often hop as small polarons."}}, "run_times": {"this_property": ["r²SCAN+U single point with band energies, 5 runs (18 atoms, 192 k-points, spin-polarised): from 42 s (bands at 64 k-points) to 2.4 min (bands at 294 k-points) on 16 vCPUs, summing to 8.1 min.", "BoltzTraP2, band interpolation and Boltzmann transport (18 atoms, 6 bands, 318 irreducible k-points): 5 s on 4 vCPUs (AMD EPYC).", "Together these used 2.2 vCPU-hours."]}}